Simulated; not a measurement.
{"material": "amorphous Sc₀.₆Ti₀.₄O₁.₂₄N₀.₃₁ on GaN", "family": "amorphous insulators on GaN and silicon carbide", "design": {"channel": "GaN", "host": "Sc", "guest": "Ti", "share": 0.4, "nitrogen": 0.2}, "what": "band alignment of amorphous Sc₀.₆Ti₀.₄O₁.₂₄N₀.₃₁ on GaN(0001)", "method": "The line-up is the mean of 10 stacks in r²SCAN, and the insulator's edges are the median of 6 vibrating cells in dielectric-dependent PBE0. All were quenched with the learned potential PET-MAD. The channel's edges are HSE06's, with spin–orbit coupling. The code is our DFT code, but for the channel's lattice and spin–orbit shift and the permittivity, which are VASP's. The interfaces are abrupt, with no interlayer. A stack has a gap if r²SCAN gives it over 0.3 eV at its one k-point. The others are averaged in, and the barriers are unsound if they are the majority. The optical permittivity is from r²SCAN in VASP.", "check_against_measurements": {"summary": "Barriers for holes were compared with 18 photoemission values from three groups, mostly of simple oxides on GaN. A change of insulator within one group's values was 0.63 eV off, against 1.03 eV for predicting no change, but among the metal oxides alone it was hardly better than predicting no change. Barriers for electrons failed the same check (1.6 eV off, no better than no change), and oxynitrides, the interface's own dipole and the other properties are unchecked.", "properties": {"barrier for holes": {"bar": "missed, with an error in a change of 0.63 eV, where 0.5 was allowed and predicting no change gives 1.03", "least_change_taken_as_resolved": "0.65 eV"}}, "failed": {"barrier for electrons": "an error in a change of 1.63 eV, against a bar of 0.50 and 1.60 for predicting no change"}}, "known_limit": "Against 12 measured cases on GaN and SiC, ten of this method's conduction edges were within about 0.8 eV, as often high as low. MgO's was about 3 eV too low, and that of an oxide of Al and Ti 1.5 eV too high. So a change in the barrier for electrons between insulators was no better than predicting none.", "caveats": ["By our own rule, a cell is partly crystallised if its cations' strongest Bragg peak is over half a perfect crystal's. Glassy ones have 0.15 to 0.4 of it, and some lie between.", "The hybrid's gaps of these glasses can miss those of real films by about 2 eV either way. Silica's is 9.9 eV against a measured 8.9 (Afanas'ev and Stesmans, 2000), and MgO's barriers on GaN are 2.3 eV for holes and 0.1 for electrons, against a measured 1.2 and 2.8 (Supardan and colleagues, 2019)."], "percent_of_stacks_with_a_gap": 100.0, "channel_gap_ev": 3.154, "values": {"electron_barrier_ev": 0.735, "hole_barrier_ev": 0.129, "insulator_gap_ev": 4.018, "density_g_cm3": 3.693, "optical_permittivity": 5.086}, "standard_errors_of_sampling": {"electron_barrier_ev": 0.07, "hole_barrier_ev": 0.072, "insulator_gap_ev": 0.067, "density_g_cm3": 0.01, "optical_permittivity": 0.048}, "partly_crystallised_but_counted_with_the_rest": {"stacks": "1 of 10", "cells_of_the_glass": "0 of 6"}, "definitions": "The barrier for holes is the channel's valence edge less the insulator's, and that for electrons is the insulator's conduction edge less the channel's. By our own rule, the glass's valence edge passes over one filled level for every 20 anions, which in oxides usually puts it 0.2 to 0.7 eV under the highest, and with nitrogen can put it further. Its conduction edge passes over up to as many empty levels that are spread over fewer than ten atoms.", "run_times": ["r²SCAN and HSE06 on the channel's crystal in our DFT code (4 atoms): 11 s on 16 vCPUs (Intel Xeon).", "melt, quench and vibrations of the glass with PET-MAD, 6 runs (107 atoms): 1,372 to 1,463 s each on 4 vCPUs (Intel Xeon).", "r²SCAN relaxation of the glass in our DFT code, 6 runs (107 atoms): 263 to 483 s each on 16 vCPUs (AMD EPYC, Intel Xeon).", "levels of the glass in our DFT code, once with HSE06 and twice with dielectric-dependent PBE0, 6 runs (107 atoms): 441 to 778 s each on 16 vCPUs (Intel Xeon).", "melt and quench of the insulator on the channel with PET-MAD, 10 runs (291 atoms): 574 to 1,604 s each on 16 vCPUs (AMD EPYC, Intel Xeon).", "r²SCAN relaxation of the stack in our DFT code, 10 runs (381 atoms): 339 to 1,363 s each on 16 vCPUs (Intel Xeon)."]}